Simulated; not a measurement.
{"formula": "BaCaMgBi2", "space_group": "Cmc2_1", "property": "Pockels effect", "method": {"name": "r²SCAN perturbation theory for χ⁽²⁾, the Raman tensors and the Born charges, and r²SCAN+rVV10 finite displacements for the vibrations at Γ, in a clamped cell at 0 K and at low optical frequency", "program": "The DFT code, with our own scripts for combining those by Veithen, Gonze and Ghosez's formula", "known_error": "In our tests on three crystals whose gaps in r²SCAN are under 1.5 eV, CdSe's r was 0.9 times the measured one, GaAs's 1.4 times, and CuCl's had the wrong sign."}, "notes": ["r is in Voigt's notation, with x, y and z along a, b and c. Symmetry gives the entries that aren't listed, and all change sign in the inverted crystal.", "Each largest value is over all polarisations of the light and directions of the field. The field's sense, which isn't given, is the one that makes r positive, and its parts' signs follow that.", "A field E changes the refractive index n by −n³rE/2.", "The tests that give the known error had no compound of Bi.", "The remaining notes are on the crystal's structure and ground state.", "Without spin–orbit coupling, the gap in r²SCAN+rVV10 of a compound of Pb, Bi or Po can be far wider than the real one, as it is in PbTe and Bi₂Te₃.", "With spin–orbit coupling a gap in r²SCAN+rVV10 is usually too narrow, so it needn't be nearer the real one than the gap without."], "caution": "Some of these results are doubtful; see the notes after them.", "values": {"largest_r_pm_per_V": 4.35, "largest_n3r_pm_per_V": 152, "largest_n3r_over_the_permittivity_along_the_field_pm_per_V": 7.9, "of_the_largest_r": {"light_polarised": "along c", "field": "along c", "electrons_part_pm_per_V": 2.07, "ions_part_pm_per_V": 2.27, "clamped_permittivity_along_the_field": 19.2, "vibrations_that_give_most": [{"frequency_cm-1": 129, "part_pm_per_V": 1.75, "kinetic_energy": "72% on Ca, 14% on Bi and 12% on Mg"}, {"frequency_cm-1": 63, "part_pm_per_V": -1.39, "kinetic_energy": "72% on Bi and 23% on Ba"}, {"frequency_cm-1": 169, "part_pm_per_V": 0.59, "kinetic_energy": "80% on Mg and 12% on Ca"}]}, "r_pm_per_V": {"r33": 4.35, "r51": 0.64, "r42": -0.31, "r13": 0.3, "r23": -0.27}, "electrons_parts_pm_per_V": {"r33": 2.07, "r51": 0.62, "r42": -0.21, "r13": 0.61, "r23": -0.21}, "ions_parts_pm_per_V": {"r33": 2.27, "r51": 0.02, "r42": -0.09, "r13": -0.31, "r23": -0.06}, "refractive_indices_for_light_polarised": {"along a": 3.283, "along b": 3.282, "along c": 3.268}}, "structure": {"cell": {"a": 4.859, "b": 18.966, "c": 7.509}, "sites": [["Ba", "4a", 0, 0.1978, 0], ["Ca", "4a", 0, 0.0195, 0.2917], ["Mg", "4a", 0, 0.4067, 0.1185], ["Bi", "4a", 0, 0.1655, 0.5151], ["Bi", "4a", 0, 0.4406, 0.5102]], "relaxed_in": "r²SCAN+rVV10", "starting_structure": "a calculated one from the Open Quantum Materials Database"}, "ground_state": {"method": "r²SCAN+rVV10", "program": "dft", "energy_above_hull_meV_per_atom": 0, "magnetic_order": "none"}, "notes_on_the_results": {"notes": ["Those differ slightly, which adds to the error of any difference between the runs, and can by itself fail a check.", "The electrons' response keeps r²SCAN's own gap, which is about 0.5 eV on its k-mesh, though a mesh can miss the band edges. The cell is clamped, as above its acoustic resonances, so the part that a piezoelectric strain adds is left out.", "The product n³r is largest for about the same light and field as r.", "The ratio of n³r to the clamped permittivity along the field is largest for about the same light and field as r.", "Spin–orbit coupling, which this response leaves out, closes the crystal's calculated gap, and if it closes the real one these values don't hold."]}, "run_times": {"this_property": ["r²SCAN DFPT Raman tensors and χ⁽²⁾ with their ground state (10 atoms, 75 k-points, 1,152-point non-uniform k-mesh for the field's response in a reduced basis): 1.8 h on 16 vCPUs (AMD EPYC).", "r²SCAN DFPT Raman tensors and χ⁽²⁾ with their ground state (10 atoms, 196 k-points, 2,816-point k-mesh for the density and further k-points of its own for the field's response): 16 min on 32 vCPUs (AMD EPYC).", "r²SCAN+rVV10 finite-difference Γ-point phonons with their ground state (10 atoms, 144 k-points): 3.1 min on 16 vCPUs (AMD EPYC).", "r²SCAN DFPT permittivity and Born charges with their ground state (10 atoms, 144 k-points, 864-point k-mesh for the density and further k-points of its own for the field's response): 3.0 min on 16 vCPUs (AMD EPYC).", "Together these used 38 vCPU-hours."]}}